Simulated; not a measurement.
{"formula": "CdZn4Se5", "space_group": "R3m", "property": "dielectric response", "method": {"name": "r²SCAN perturbation theory, at 0 K", "program": "dft", "known_error": "In our tests against measurements, in r²SCAN, electronic permittivities of main-group and closed-shell compounds were typically 4% too high (65 crystals), and static ones under 20 were 4% off (85, mostly measured at room temperature)."}, "notes": ["In our tests on crystals that have gaps under 1.5 eV and no Pb or Bi, the electronic permittivity was up to 40% off.", "The indices and the reflectance, at normal incidence, hold well below the gap and above the vibrations, and the polarisability is by Clausius and Mossotti's relation. A single permittivity is a mean over directions, and the single index and the reflectance follow from the mean electronic permittivity. The principal indices are listed lowest first, and the birefringence is their spread.", "Tensors have x along a and y in the plane of a and b, and a Born tensor is that of the atom at its site's listed position, with a row for each direction of the field. An element's sites are numbered in the structure's order.", "The listed frequencies are harmonic, at Γ and transverse, with each degenerate set given once. Stability away from Γ wasn't calculated.", "The static permittivity is for a cell that keeps its shape, so it leaves out any part from a piezoelectric strain.", "The remaining notes are on the crystal's structure and ground state.", "The gap in r²SCAN is typically 20 to 30% too narrow, by our tests."], "caution": "Some of these results are doubtful; see the notes after them.", "structure": {"cell": {"a": 4.061, "c": 50.14}, "sites": [["Cd", "3a", 0, 0, 0], ["Zn", "3a", 0, 0, 0.1979], ["Zn", "3a", 0, 0, 0.4018], ["Zn", "3a", 0, 0, 0.5958], ["Zn", "3a", 0, 0, 0.7998], ["Se", "3a", 0, 0, 0.0526], ["Se", "3a", 0, 0, 0.2468], ["Se", "3a", 0, 0, 0.4507], ["Se", "3a", 0, 0, 0.6445], ["Se", "3a", 0, 0, 0.8487]], "relaxed_in": "r²SCAN", "starting_structure": "a calculated one from the Alexandria database"}, "values": {"static_permittivity": 9.75, "electronic_permittivity": 6.5, "ionic_permittivity": 3.25, "refractive_index": 2.55, "principal_refractive_indices": [2.543, 2.543, 2.559], "birefringence": 0.015, "reflectance_below_the_gap": 0.19, "electronic_polarisability_Å3_per_formula_unit": 36.9, "static_permittivity_tensor": [[9.81, 0, 0], [0, 9.81, 0], [0, 0, 9.63]], "electronic_permittivity_tensor": [[6.47, 0, 0], [0, 6.47, 0], [0, 0, 6.55]], "born_charges_e": [{"site": "Cd", "mean": 2.14, "tensor": [[2.08, 0, 0], [0, 2.08, 0], [0, 0, 2.26]]}, {"site": "Zn1", "mean": 2.09, "tensor": [[2.1, 0, 0], [0, 2.1, 0], [0, 0, 2.08]]}, {"site": "Zn2", "mean": 2.09, "tensor": [[2.12, 0, 0], [0, 2.12, 0], [0, 0, 2.02]]}, {"site": "Zn3", "mean": 2.1, "tensor": [[2.08, 0, 0], [0, 2.08, 0], [0, 0, 2.14]]}, {"site": "Zn4", "mean": 2.1, "tensor": [[2.11, 0, 0], [0, 2.11, 0], [0, 0, 2.08]]}, {"site": "Se1", "mean": -2.11, "tensor": [[-2.16, 0, 0], [0, -2.16, 0], [0, 0, -2.02]]}, {"site": "Se2", "mean": -2.11, "tensor": [[-2.13, 0, 0], [0, -2.13, 0], [0, 0, -2.05]]}, {"site": "Se3", "mean": -2.1, "tensor": [[-2.11, 0, 0], [0, -2.11, 0], [0, 0, -2.08]]}, {"site": "Se4", "mean": -2.1, "tensor": [[-1.98, 0, 0], [0, -1.98, 0], [0, 0, -2.34]]}, {"site": "Se5", "mean": -2.1, "tensor": [[-2.11, 0, 0], [0, -2.11, 0], [0, 0, -2.09]]}], "infrared_active_frequencies_cm-1": [31, 36, 47, 54, 86, 91, 149, 156, 184, 192, 194, 195, 196, 197, 211, 221, 235, 240], "permittivity_that_each_adds": [0.03, 0.0, 0.0, 0.0, 0.0, 0.0, 0.01, 0.0, 0.52, 0.48, 0.68, 1.02, 0.05, 0.11, 0.32, 0.0, 0.01, 0.0], "other_optical_frequencies_cm-1": [], "highest_polar_longitudinal_frequency_cm-1": 245}, "ground_state": {"method": "r²SCAN", "program": "dft", "energy_above_hull_meV_per_atom": 17, "magnetic_order": "none"}, "notes_on_the_results": {"notes": ["The k-mesh may be coarse for the vibrations. It wasn't refined further, since a small error in their forces would change the static permittivity by under 4%.", "The least direct gap is only 1.40 eV in r²SCAN, whose gaps are usually too narrow, so the electronic permittivity and the figures that grow with it may be too large. In our tests r²SCAN's ε∞ was 7% above measurement in GaAs, but 29% in Cu₂O, whose band edge has d states.", "Of the 3.25 that the ions add to the mean permittivity, 1.02 comes from the vibration at 195 cm⁻¹ (kinetic energy 53% Zn and 47% Se), 0.68 from that at 194 cm⁻¹ (60% Se, 20% Zn and 20% Cd) and 0.52 from that at 184 cm⁻¹ (62% Se and 36% Cd). The polar vibrations' mean frequency, weighted by what each adds and taken over inverse squares, is 194 cm⁻¹. That leaves out those under 184 cm⁻¹, which together add only 0.05.", "The lowest optical vibration's kinetic energy is 43% Se, 37% Cd and 20% Zn, and the highest one's 49% Zn and 49% Se.", "The remaining notes are on the crystal's structure and ground state.", "Another structure of this formula, one from the Materials Project in space group I-4m2, lies 8 meV per atom below the crystal."]}, "run_times": {"this_property": ["r²SCAN DFPT Γ-point phonons, permittivity and Born charges with their ground state (10 atoms, 121 k-points, further k-points of its own for the field's response): 79 s on 16 vCPUs (AMD EPYC)."]}}